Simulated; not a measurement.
{"formula": "SrCa2Se3", "space_group": "P-3m1", "property": "point defect", "of": {"defect": "Sr vacancy"}, "method": {"name": "r²SCAN+rVV10 supercell at one k-point, searched from several starting structures in PBEsol, corrected for its size, and set against HSE06's band edges", "program": "VASP 6.6.1, with our DFT code for the band edges and the permittivity, and pydefect 0.10.1 for the correction", "known_error": "This sort of defect wasn't checked systematically, but donors' levels deeper than 0.1 eV were 0.4 eV from measured ones on average, and anion vacancies' 0.6 eV, and localised holes were up to 0.8 eV too deep; formation energies were 0.5 eV off for Schottky and Frenkel pairs, nearly all in halides, and a like calculation of neutral oxygen vacancies was 0.8 eV off."}, "notes": ["Charges from +4 to −2 were calculated, in a supercell of 54 atoms whose images lie 12.8 Å apart. There, at one mean-value k-point, away from Γ, VASP relaxed 32 defect structures with PBEsol, and then, with r²SCAN+rVV10, the best at each charge that the defect held. A relaxation stops, often at its first step in the second functional, once it is predicted to gain under 4 meV more in the first or 8 meV in the second, and that gain is counted. One that runs out of steps may have up to 50 meV left. The size correction (after Kumagai and Oba) uses a static permittivity of 10.6 to 10.7 by axis.", "At a charge of 0 or above, the vacancy's holes can bond the anions around it in many ways. So further starting structures brought those anions together, or moved one towards the empty site. The most promising new structures, if any, were also relaxed in r²SCAN+rVV10, and count where it finds them clearly lower. A still lower one isn't ruled out.", "The remaining notes are on the crystal's structure and ground state.", "The gap in r²SCAN+rVV10 is typically 20 to 30% too narrow, by our tests."], "caution": "Some of these results are doubtful; see the notes after them.", "structure": {"cell": {"a": 4.255, "c": 10.437}, "sites": [["Sr", "1a", 0, 0, 0], ["Ca", "2d", "1/3", "2/3", 0.3388], ["Se", "1b", 0, 0, 0.5], ["Se", "2d", "1/3", "2/3", 0.8217]], "relaxed_in": "r²SCAN+rVV10", "starting_structure": "a calculated one from the Open Quantum Materials Database"}, "values": {"host_band_gap_eV": 2.97, "stable_charges": null, "transition_levels": [{"charges": "0/-1", "above_valence_band_eV": null, "below_conduction_band_eV": null}, {"charges": "-1/-2", "above_valence_band_eV": 0.82, "below_conduction_band_eV": 2.15, "kind": "hole localised at the defect"}], "formation_energy_with_fermi_level_at_valence_band_top_eV": {"+2": 1.99, "0": null, "-1": 2.93, "-2": 3.75}, "formation_energy_with_fermi_level_in_mid_gap_eV": 0.78, "growth_for_these_energies": {"favours_the_defect": "most", "chemical_potentials_from_elements_at_0_K_eV": {"Sr": -4.78}, "in_equilibrium_with": ["the phases into which the crystal would decompose, in its place", "elemental Se", "solid SrSe from the Materials Project"]}, "opposite_growth": {"chemical_potentials_from_elements_at_0_K_eV": {"Sr": -0.1}, "in_equilibrium_with": ["the phases into which the crystal would decompose, in its place", "elemental Ca", "solid CaSe from the Materials Project", "solid SrSe from the Materials Project"], "adds_to_formation_energy_eV": 4.67}, "unpaired_electrons": {"-1": 1, "-2": 0}, "capture_of_a_carrier": {"charge_before": -1, "captures": "electron", "zero_phonon_line_eV": 2.15, "relaxation_energy_eV": 0.46, "mean_phonon_energy_meV": 23, "huang_rhys_factor": 20.0, "classical_barrier_to_nonradiative_capture_eV": 1.53, "emission_peak_if_radiative_eV": 1.68, "emission_width_at_300_K_eV": 0.38}}, "ground_state": {"method": "r²SCAN+rVV10", "program": "our DFT code", "energy_above_hull_meV_per_atom": 9, "magnetic_order": "none"}, "notes_on_the_results": {"notes": ["Aligned by the mean electrostatic potential, HSE06's valence-band top lies 0.30 eV below r²SCAN+rVV10's, and its conduction-band bottom 0.20 eV above r²SCAN+rVV10's, whose gap is 2.46 eV with the supercell's settings. Unless it is said below, a deep level stays put while those edges move, so its depth changes by that edge's shift.", "The level (0/−1) isn't given: a further hole may well be held like the one before it, but this method can't show how deeply. At the level (−1/−2) the hole is localised on a single Se (one with 3 Ca and 2 Sr neighbours). Its energy is taken from the orbital that it empties, in the distorted cell with that orbital filled, since r²SCAN would spread it out, and moves with the valence-band top from r²SCAN to HSE06.", "At a charge of −2, its 6 nearest Se (at first 3.08 Å away) move about 0.05 Å outwards. At a charge of +2, one Se atom nearby moves 2.7 Å, into the empty site, and then has 2 Se at 2.51 to 2.55 Å. At a charge of −1 the defect has the localised hole. 61% of its orbital is on one Se, with 7% on another Se nearby. The first Se's 3 bonds to Ca, of 2.89 to 2.92 Å, lengthen by between 0.08 and 0.24 Å, and its 2 bonds to Sr, of 3.03 Å, lengthen by 0.10 Å.", "At a charge of 0 it or the atoms near it can rearrange, but the best such structure that was found misses being stable by 0.34 eV where it comes nearest: one Se atom nearby moves 1.0 Å towards the site, and then has 1 Se at 2.44 Å and 1 Ca at 2.91 Å, while one other Se atom moves 1.0 Å towards the site.", "These energies put the crystal 9 meV per atom above its competing phases of other formulas, which is within the functional's error, so it is taken as level with them, which narrows the chemical potentials' range or fixes them.", "At a charge of −1 the defect can capture an electron from the conduction-band bottom, which frees 2.15 eV. The atoms then move, by 2.3 amu^½ Å in mass-weighted distance, and give 0.46 eV to phonons, so the emission peaks at 1.68 eV. Of that relaxation, 0.19 eV is the correction for the cell's size, mostly for the ions' polarisation beyond it. The motion and its forces are only those within the cell. By the forces that set off that motion, the phonons' mean energy is 23 meV, and so the Huang–Rhys factor is 20. That makes the band 0.24 eV wide at half its height in the cold, and 0.38 eV at 300 K. The two states' parabolas cross 1.5 eV up, which is the classical barrier to capture without light. Any error in HSE06's gap passes into these energies. Stiff modes rule the phonons' mean energy, so the Huang–Rhys factor is a lower bound. In our tests in GaN, this method's emission peaks were 0.15 to 0.9 eV too low.", "These further numbers aren't settled. By r²SCAN+rVV10's own states, at +4, +3, +2, +1, 0 and −2, without the trapped one, (+2/−2) lies 0.44 eV above the valence-band top.", "Whether a charge more positive than 0 is stable isn't known, since that turns on an energy that this method can't give.", "These numbers aren't settled, and are only for information. The charges that came out stable are +2, −1 and −2. With the Fermi level at the valence-band top, the formation energy came out at 2.81 eV at a charge of +4, 2.39 eV at +3, 2.65 eV at +1 and 2.86 eV or less at 0. A bound isn't a run's energy, but that of the next charge with a weakly bound carrier added. Counted from the valence-band top, the runs put the level (+2/−1) at 0.31 eV.", "With the Fermi level less than 1.09 eV below the conduction-band bottom its energy is below zero, so it would form until it had pushed the Fermi level back.", "Only the nearest neighbours are listed, so longer bonds may be left out. HSE06 often makes so wide a gap too narrow, by a few tenths of an eV or, in the widest, by over 2 eV, so levels may lie further from one edge or both than is given, and one just inside the true gap may be missed. The edges' error also passes into the formation energies of charged states, and of those with a shallow or localised carrier."]}, "run_times": {"this_property": ["Our DFT code, r²SCAN single point, 2 runs (6 atoms): 6 s (81 k-points) and 8 s (243 k-points) on 4 vCPUs (AMD EPYC).", "Our DFT code, r²SCAN single point with band energies, 2 runs (6 atoms, 81 k-points): 7 s (bands at 11 k-points) and 13 s (bands at 58 k-points) on 4 vCPUs (AMD EPYC).", "Our DFT code, HSE06 single point with band energies (6 atoms, 81 k-points, bands at 1 k-point): 24 s on 16 vCPUs (AMD EPYC).", "Our DFT code, r²SCAN single point with band energies (6 atoms, 144 k-points, bands at 4 k-points): 8 s on 4 vCPUs (Intel Xeon).", "Our DFT code, r²SCAN DFPT Γ-point phonons, permittivity and Born charges with their ground state (6 atoms, 81 k-points, further k-points of its own for the field's response): 14 s on 16 vCPUs (AMD EPYC).", "pydefect, finite-size charge corrections, 37 runs: 1 to 4 s each on 4 vCPUs, summing to 76 s.", "Its runs, timed or not, include those on the perfect crystal, and any on an element, but not those behind its hull of competing phases."]}}